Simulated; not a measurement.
{"formula": "Cs2RbHgCl5", "space_group": "Cmc2_1", "property": "relaxed structure and formation energy", "method": {"name": "r²SCAN+rVV10", "program": "dft"}, "notes": ["A learned potential took the relaxation's first steps, and DFT finished it. No distortion of lower symmetry was looked for, except any that an order of spins or orbitals brings, so the crystal may be unstable against one.", "The values with spin–orbit coupling rest on a further run, with no atom moved. All the others leave it out.", "The hull is built from a list of measured and predicted phases of these elements, in the same method. Most of those were relaxed by a learned potential and then loosely by DFT, which in a few left the potential's cell as it was.", "A label such as Cs1 counts that element's sites, in the structure's order.", "The formation energy is relative to bcc Cs, bcc Rb, solid Hg and Cl₂ molecules.", "Our list of phases has no other structure of this formula, so none was compared.", "The gap of a halide in r²SCAN+rVV10 is typically 25 to 35% too narrow, by our tests."], "caution": "Some of these results are doubtful; see the notes after them.", "structure": {"cell": {"a": 4.939, "b": 18.653, "c": 13.088}, "sites": [["Cs", "4a", 0, 0.0964, 0], ["Cs", "4a", 0, 0.1494, 0.3792], ["Rb", "4a", 0, 0.209, 0.6778], ["Hg", "4a", 0, 0.4831, 0.2677], ["Cl", "4a", 0, 0.0332, 0.696], ["Cl", "4a", 0, 0.2737, 0.0228], ["Cl", "4a", 0, 0.3478, 0.3206], ["Cl", "4a", 0, 0.3862, 0.6929], ["Cl", "4a", 0, 0.4716, 0.9526]], "relaxed_in": "r²SCAN+rVV10", "before_relaxation": {"source": "a calculated one from the Alexandria database", "space_group": "Cmc2_1", "cell": {"a": 4.791, "b": 19.075, "c": 14.798}, "sites": [["Cs", "4a", 0, 0.0998, 0], ["Cs", "4a", 0, 0.1567, 0.3747], ["Rb", "4a", 0, 0.2051, 0.6632], ["Hg", "4a", 0, 0.4845, 0.2553], ["Cl", "4a", 0, 0.0326, 0.6735], ["Cl", "4a", 0, 0.2758, 0.018], ["Cl", "4a", 0, 0.3506, 0.3068], ["Cl", "4a", 0, 0.3834, 0.6929], ["Cl", "4a", 0, 0.4753, 0.922]]}}, "values": {"formation_energy_eV_per_atom": -1.827, "energy_above_hull_meV_per_atom": 43, "cohesive_energy_eV_per_atom": 2.9, "band_gap_eV": 2.5, "gap_is_direct": false, "least_direct_gap_eV": 2.57, "density_g_per_cm3": 4.02, "volume_Å3_per_atom": 33.5, "magnetic_order": "none", "formation_energy_with_spin_orbit_eV_per_atom": -1.824, "band_gap_with_spin_orbit_eV": 2.47, "least_direct_gap_with_spin_orbit_eV": 2.56, "dimensions_of_bonding": 3, "is_polar": true, "nearest_neighbours_Å": {"Hg–Cl": 2.56, "Rb–Cl": 3.21, "Cs–Cl": 3.32}, "neighbours": {"Cs1": "8 Cl at 3.32 to 3.56 Å [1 more Cl at 4.15 Å]", "Cs2": "8 Cl at 3.42 to 4.17 Å and 1 Rb at 4.06 Å [1 more Cl at 4.68 Å]", "Rb": "6 Cl at 3.21 to 3.31 Å [RbCl₆ octahedron, angles 69 to 107°]", "Hg": "5 Cl at 2.56 to 2.66 Å", "Cl1": "2 Hg at 2.66 Å (136° apart), 1 Rb at 3.29 Å and 3 Cs (1 at 3.53, 1 at 4.15 and 1 at 4.17 Å)", "Cl2": "2 Rb at 3.21 Å and 3 Cs (1 at 3.32 and 2 at 3.42 Å)", "Cl3": "1 Hg at 2.62 Å, 2 Rb at 3.27 Å and 3 Cs (2 at 3.56 and 1 at 3.78 Å)", "Cl4": "1 Hg at 2.63 Å, 1 Rb at 3.31 Å and 4 Cs (2 at 3.53 and 2 at 3.55 Å)", "Cl5": "1 Hg at 2.56 Å and 4 Cs (2 at 3.45 and 2 at 3.48 Å)"}, "lowest_mixture_of_other_formulas": [{"formula": "Cs3RbHgCl6", "space_group": "R-3c", "share_of_atoms": 0.679, "formation_energy_eV_per_atom": -1.959, "structure_is_from": "our own calculations"}, {"formula": "CsHgCl3", "space_group": "P3_2", "share_of_atoms": 0.185, "formation_energy_eV_per_atom": -1.502, "structure_is_from": "the Materials Project"}, {"formula": "Rb4HgCl6", "space_group": "R-3c", "share_of_atoms": 0.136, "formation_energy_eV_per_atom": -1.927, "structure_is_by_analogy": true}], "energy_above_that_mixture_meV_per_atom": 43}, "notes_on_the_results": {"notes": ["The crystal's relaxation moved far from the starting structure.", "Through its 5 Cl, Hg shares corners with 2 Hg (Hg–Cl–Hg 136°). That count leaves out Cs and Rb.", "No moments survive from a start with parallel spins.", "The band gap is indirect, from a point near k = (0.45, 0, 0) to Γ. The least direct gap lies at Γ. Here k is in the reciprocal axes of the conventional cell."], "on_the_method": {"known_error": "On compounds with a large volume per atom in our tests, it missed measured formation enthalpies by 0.06 eV per atom and volumes by 1.7% on average. Its competing phases and elements may have used any of our builds. Put on one zero, their energies agreed within 0.13 meV per atom in nine of ten, but about one magnetic run in fifty ended in another state."}}, "run_times": {"relaxation_and_ground_state": ["The learned potential PET-MAD, first guess at the structure, which DFT may not use (18 atoms): 12 s on 4 vCPUs (AMD EPYC).", "r²SCAN+rVV10 single point, 2 runs (18 atoms): 22 s (12 k-points) and 91 s (20 k-points, spin-polarised) on 4 vCPUs (Intel Xeon).", "r²SCAN+rVV10 single point (18 atoms, 80 k-points): 13 s on 16 vCPUs (AMD EPYC).", "r²SCAN+rVV10 relaxation, 2 runs (18 atoms, 20 k-points): 13 s (2 steps) and 41 s (11 steps) on 16 vCPUs (Intel Xeon).", "r²SCAN+rVV10 single point with band energies, 2 runs (18 atoms, 20 k-points): 8 s (bands at 16 k-points) and 28 s (bands at 48 k-points) on 16 vCPUs.", "r²SCAN+rVV10+SOC single point with band energies (18 atoms, 12 k-points, bands at 11 k-points): 23 s on 16 vCPUs (Intel Xeon).", "Together these used 42 vCPU-minutes."]}}